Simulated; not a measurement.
{"formula": "Ti3TaFe8", "space_group": "R3m", "property": "Bader charges", "method": {"name": "r²SCAN, with Bader's analysis of the density", "program": "our DFT code", "known_error": "In our tests on over 100 crystals, our DFT code's and VASP's mean charges of an element differed by 0.01 e in the median, and by about 0.3 e at most, in perchlorates, where our DFT code's match a calculation with all the electrons."}, "notes": ["Sites are numbered by element in the order of the structure's list, and are given only where an element's atoms differ by 0.05 e or more.", "A Bader charge is not an oxidation state: in a salt it's usually smaller, and in an alloy it also counts how the atoms share the space.", "Our own script averages the atoms' charges, and gives any maximum of the density on a bond between two like atoms of a non-metal or metalloid to those atoms.", "Electrons between the atoms, as in an electride, count as an atom's unless the density has a maximum there.", "The values leave out spin–orbit coupling.", "The remaining notes are on the crystal's structure and ground state.", "r²SCAN puts the magnetic metals Cr, Fe and Co too low in energy beside many of their compounds, so one that has been made can seem unstable, most of all where that element is among its competing phases.", "r²SCAN can give a metal moments that are too large, or that the real one lacks, and can choose the wrong order."], "structure": {"cell": {"a": 4.829, "c": 23.66}, "sites": [["Ti", "3a", 0, 0, 0], ["Ti", "3a", 0, 0, 0.1246], ["Ti", "3a", 0, 0, 0.4984], ["Ta", "3a", 0, 0, 0.6239], ["Fe", "3a", 0, 0, 0.3118], ["Fe", "3a", 0, 0, 0.8117], ["Fe", "9b", 0.1667, 0.8333, 0.395], ["Fe", "9b", 0.1664, 0.8336, 0.8951]], "relaxed_in": "r²SCAN", "starting_structure": "a guess, made by putting other elements into another crystal's structure, and relaxing or resizing it with learned potentials"}, "values": {"mean_charges_e": {"Ti": 1.31, "Ta": 0.75, "Fe": -0.58}, "charges_of_unlike_sites_e": {"Ti1": 1.33, "Ti2": 1.28, "Ti3": 1.3, "Fe1": -0.53, "Fe2": -0.64, "Fe3": -0.6, "Fe4": -0.56}, "mean_basin_volumes_Å3": {"Ti": 10.7, "Ta": 16.2, "Fe": 13.9}}, "ground_state": {"method": "r²SCAN", "program": "our DFT code", "energy_above_hull_meV_per_atom": 2, "magnetic_order": "ferrimagnetic"}, "run_times": {"this_property": ["Our DFT code, r²SCAN single point with Bader charges (12 atoms, 500 k-points, spin-polarised): 48 s on 16 vCPUs (AMD EPYC)."]}}